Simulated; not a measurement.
{"formula": "La5Zn2Ge", "space_group": "I4/mcm", "property": "Bader charges", "method": {"name": "r²SCAN, with Bader's analysis of the density", "program": "our DFT code", "known_error": "In our tests on over 100 crystals, our DFT code's and VASP's mean charges of an element differed by 0.01 e in the median, and by about 0.3 e at most, in perchlorates, where our DFT code's match a calculation with all the electrons."}, "notes": ["A Bader charge is not an oxidation state: in a salt it's usually smaller, and in an alloy it also counts how the atoms share the space.", "Our own script averages the atoms' charges, and gives any maximum of the density on a bond between two like atoms of a non-metal or metalloid to those atoms."], "caution": "Some of these results are doubtful; see the notes after them.", "structure": {"cell": {"a": 7.856, "c": 15.262}, "sites": [["La", "4c", 0, 0, 0], ["La", "16l", 0.1702, 0.6702, 0.1531], ["Zn", "8h", 0.3841, 0.8841, 0], ["Ge", "4a", 0, 0, 0.25]], "relaxed_in": "r²SCAN", "starting_structure": "a calculated one from the Alexandria database"}, "values": {"mean_charges_e": null}, "ground_state": {"method": "r²SCAN", "program": "our DFT code", "energy_above_hull_meV_per_atom": 42, "magnetic_order": "ferrimagnetic", "kind_of_order_is_decided_in_this_method": false}, "notes_on_the_results": {"notes": ["A run for this analysis departs from the ground state's: a moment differs by 0.22 μB. So one of the two isn't converged, or they are in different states. For that reason its figures, which follow, don't count as the crystal's values.", "Bader charges, in e, as each element's mean: La +0.91, Zn −1.30 and Ge −1.96.", "The atoms' regions have mean volumes, in Å³, of: La 28.8, Zn 27.9 and Ge 35.5.", "The remaining notes are on the crystal's structure and ground state.", "The magnetic order is undecided, since the lowest states are too close to rank with confidence. DFT often gives a metal weak moments that the real one lacks, so this one's may not be real."]}, "run_times": {"this_property": ["Our DFT code, r²SCAN single point with Bader charges, 2 runs (16 atoms, 200 k-points, spin-polarised): 51 s to 2.1 min each on 16 vCPUs (AMD EPYC)."]}}